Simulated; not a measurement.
{"formula": "Ca6Rh2Pd", "space_group": "Immm", "property": "magnetic ground state among collinear orders", "method": {"name": "r²SCAN", "program": "dft", "known_error": "On metals with no moment on V to Ni or in an f shell in our tests, it told rightly whether a magnet has a net moment or is an antiferromagnet in 4 of 7, gave moments to 7 of 18 that have no magnetic order, and made weak magnets' moments several times too large. Its competing phases and elements may have used any of our builds. Put on one zero, their energies agreed within 0.13 meV per atom in nine of ten, but about one magnetic run in fifty ended in another state."}, "notes": ["The moments are spins alone, and a site's is that within a sphere whose radius is about 0.4 of its atom's shortest bond.", "A label such as Rh2 counts that element's sites, in the structure's order.", "The polarisation is averaged over about 0.1 eV."], "caution": "Some of these results are doubtful; see the notes after them.", "structure": {"cell": {"a": 9.515, "b": 9.589, "c": 10.567}, "sites": [["Ca", "8l", 0, 0.3087, 0.2455], ["Ca", "8m", 0.1773, 0, 0.1592], ["Ca", "8n", 0.2804, 0.3251, 0], ["Rh", "4g", 0, 0.1882, 0], ["Rh", "4i", 0, 0, 0.3758], ["Pd", "2b", 0, 0.5, 0.5], ["Pd", "2d", 0.5, 0, 0.5]], "relaxed_in": "r²SCAN", "starting_structure": "a calculated one from the Alexandria database"}, "values": {"magnetic_order": "ferromagnetic", "kind_of_order_is_decided_in_this_method": true, "net_moment_μB_per_formula_unit": 0.29, "magnetisation_T": 0.014, "site_moments_μB": {"Rh2": 0.09}, "spin_polarisation_at_fermi_level_percent": 12, "list_of_orders": [{"order": "parallel spins", "energy_meV_per_magnetic_atom": 0}, {"order": "no moments", "energy_meV_per_magnetic_atom": 2.4}]}, "ground_state": {"method": "r²SCAN", "program": "dft", "energy_above_hull_meV_per_atom": 50}, "notes_on_the_results": {"notes": ["By their coarse meshes of k-points, the list's energies can be several meV off.", "DFT often gives a metal weak moments that the real one lacks, so this one's may not be real.", "This is the lowest state found from six collinear starts. The list's distances and energies, per magnetic atom, are from rougher runs with fewer k-points, on the structure relaxed from parallel spins. With the full k-points, and relaxed only where that promised a gain, the best other state lies 4.9 meV per magnetic atom higher. The atoms that count as magnetic here are half of the Rh."]}}